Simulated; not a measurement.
{"formula": "BiPtSbO6", "space_group": "P-31c", "property": "lattice thermal conductivity", "of": {"temperature_K": 300}, "method": {"name": "the phonons' Boltzmann equation with three-phonon, four-phonon and isotope scattering, and wave-like tunnelling between branches, on forces from r²SCAN", "program": "The DFT code, phono3py 4.13 and FourPhonon 1.3, with our own scripts for the force constants", "known_error": "In our test of r²SCAN near 300 K on 44 crystals that are bonded in three dimensions, it lay typically 13% above single crystals' measured values and 50% above polycrystals', and one in ten was off by a factor of 2."}, "notes": ["The crystal is taken as perfectly ordered, and any mixing of its elements on one kind of site, as in a solid solution, would usually lower the conductivity, and greatly if their masses differ widely.", "The conductivity is a mean over directions, for the perfect lattice as it is at 0 K, whether or not that survives to this temperature.", "The force constants were fitted to the forces in 78 randomly displaced supercells, with Born charges found by perturbation theory with r²SCAN.", "The strongest bonds set the cubic forces' share, which says little of a loosely held atom.", "The carriers' medians are weighted by the heat that each mode carries, and that of the free path needn't be the product of the other two. These medians follow whichever modes still carry the heat, so more scattering can raise them.", "Branches are counted from the lowest at each wavevector.", "The phonons' mesh has 405 wavevectors, and a listed mode's share of the heat is that of all its equivalent wavevectors together. The modes nearest Γ also stand for the longer waves that the mesh misses, so their shares, and those of the lowest frequencies, depend on the mesh.", "Tunnelling between branches is in the conductivity, and is left out of the shares of the heat and of the medians.", "Wavevectors q are in the reciprocal axes of the conventional cell.", "The vibrations are calculated without spin–orbit coupling, which can shift them with such heavy atoms.", "The remaining notes are on the crystal's structure and ground state.", "In our tests on compounds of Rh, Ir, Pd, Pt or Au with oxygen or a halogen, the gap in r²SCAN was typically 30 to 50% narrower than HSE06's, which may itself be too wide.", "With spin–orbit coupling a gap in r²SCAN is usually too narrow, so it needn't be nearer the real one than the gap without."], "structure": {"cell": {"a": 5.282, "c": 9.945}, "sites": [["Bi", "2b", 0, 0, 0], ["Pt", "2c", "1/3", "2/3", 0.25], ["Sb", "2d", "2/3", "1/3", 0.25], ["O", "12i", 0.0019, 0.3643, 0.6407]], "relaxed_in": "r²SCAN", "starting_structure": "a calculated one from the Alexandria database"}, "values": {"conductivity_W_per_m_K": 7.9, "conductivity_by_axis_W_per_m_K": {"a": 8.8, "b": 8.8, "c": 6.2}, "isotopically_pure_conductivity_W_per_m_K": 7.9, "conductivity_in_100_nm_grains_W_per_m_K": 5.3, "conductivity_by_axis_within_one_100_nm_grain_W_per_m_K": {"a": 5.9, "b": 5.9, "c": 4.3}, "frequency_below_which_heat_is_carried_in_100_nm_grains_cm-1": {"50%": 71, "90%": 210}, "percent_of_heat_by_the_lowest_three_branches_in_100_nm_grains": 48, "lattice_thermal_diffusivity_mm2_per_s": 3.4, "isochoric_heat_capacity_MJ_per_m3_K": 2.36, "heat_carriers": {"median_free_path_nm": 36, "median_speed_km_per_s": 2.2, "median_lifetime_ps": 17, "percent_of_heat_capacity_that_carries_half_the_heat": 1.8}, "frequency_below_which_heat_is_carried_cm-1": {"50%": 58, "90%": 161}, "percent_of_heat_by_frequency_cm-1": {"0 to 50": 36, "50 to 100": 41, "100 to 150": 10, "150 to 200": 5, "200 to 250": 3, "250 to 300": 2, "over 300": 3}, "percent_of_heat_by_branch": {"1": 22, "2": 18, "3": 20, "4": 7, "5": 6, "6": 2, "7 to 54": 26}, "modes_that_carry_the_most_heat": [{"branch": 3, "at": "q = (1/9, 0, 0)", "equivalent_wavevectors": 6, "frequency_cm-1": 45, "speed_km_per_s": 5.4, "lifetime_ps": 39, "percent_of_heat": 7.0}, {"branch": 3, "at": "q = (1/9, 0, 1/5)", "equivalent_wavevectors": 12, "frequency_cm-1": 54, "speed_km_per_s": 4.7, "lifetime_ps": 22, "percent_of_heat": 5.1}, {"branch": 1, "at": "q = (1/9, 0, 1/5)", "equivalent_wavevectors": 12, "frequency_cm-1": 24, "speed_km_per_s": 2.4, "lifetime_ps": 77, "percent_of_heat": 4.5}, {"branch": 1, "at": "q = (1/9, 0, 0)", "equivalent_wavevectors": 6, "frequency_cm-1": 20, "speed_km_per_s": 2.2, "lifetime_ps": 91, "percent_of_heat": 2.9}, {"branch": 2, "at": "q = (1/9, 0, 1/5)", "equivalent_wavevectors": 12, "frequency_cm-1": 29, "speed_km_per_s": 2.8, "lifetime_ps": 34, "percent_of_heat": 2.7}, {"branch": 1, "at": "q = (1/9, 0, 2/5)", "equivalent_wavevectors": 12, "frequency_cm-1": 35, "speed_km_per_s": 2.3, "lifetime_ps": 49, "percent_of_heat": 2.1}, {"branch": 4, "at": "q = (1/9, 1/9, 0)", "equivalent_wavevectors": 6, "frequency_cm-1": 74, "speed_km_per_s": 4.3, "lifetime_ps": 23, "percent_of_heat": 1.9}, {"branch": 2, "at": "q = (1/9, 0, 0)", "equivalent_wavevectors": 6, "frequency_cm-1": 25, "speed_km_per_s": 2.9, "lifetime_ps": 30, "percent_of_heat": 1.6}], "heat_capacity_weighted_anharmonic_linewidth_percent_of_frequency": 0.96, "cubic_forces_at_classical_thermal_displacements_percent_of_harmonic": 13, "four_phonon_percent_of_heat_carrying_phonons_scattering": 8, "tunnelling_percent_of_conductivity": 4}, "ground_state": {"method": "r²SCAN", "program": "dft", "energy_above_hull_meV_per_atom": 7, "magnetic_order": "none"}, "notes_on_the_results": {"notes": ["The conductivity would be 9% higher without four-phonon scattering, and 1% higher in the relaxation-time approximation.", "Our own correction for the longest sound waves, which phono3py's mesh samples poorly, gives 11% of the conductivity.", "The grains' walls are taken to scatter every phonon. The conductivity in grains includes 0.30 W/(m K) of tunnelling, which was calculated again with the walls' scattering added to the modes' widths. The values by axis within one grain include tunnelling.", "Tunnelling isn't calculated again for the mean values without four-phonon scattering and with one isotope of each element, but is held at 0.30 W/(m K).", "By the fitted force constants, the lowest optical mode at Γ is 79 cm⁻¹, moving the atoms mostly perpendicular to c, with 98% of its kinetic energy on Bi; and the lowest mode of the waves that double the cell, at M, is 43 cm⁻¹, with 45% of its kinetic energy on Bi, 23% on Sb, 19% on Pt and 13% on O. A mode can be low because its atoms are heavy, so these shares needn't show which atom is held most loosely.", "A separate calculation of its harmonic spectrum, by frozen waves, found no imaginary mode at its own wavevectors."]}, "run_times": {"this_property": ["Drawing of randomly displaced supercells: 2 s on 4 vCPUs (AMD EPYC).", "r²SCAN single point, 82 runs: from 7 s (54 atoms, 2×2×2 k-mesh) to 37 s (90 atoms, 12 k-points) on 16 vCPUs (AMD EPYC), summing to 25 min.", "r²SCAN DFPT permittivity and Born charges with their ground state (18 atoms, 75 k-points, further k-points of its own for the field's response): 16 s on 16 vCPUs (AMD EPYC).", "phono3py and FourPhonon, phonon Boltzmann transport with three-phonon scattering and randomly sampled four-phonon processes, after a fit of force constants to given forces (18 atoms, 405 three-phonon q-points): 3.5 min on 16 vCPUs (AMD EPYC).", "Together these used 7.7 vCPU-hours."]}}